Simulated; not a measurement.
{"formula": "TlBiGeS3", "space_group": "P2_1/m", "property": "Bader charges", "method": {"name": "r²SCAN+rVV10, with Bader's analysis of the density", "program": "our DFT code", "known_error": "In our tests on over 100 crystals, our DFT code's and VASP's mean charges of an element differed by 0.01 e in the median, and by about 0.3 e at most, in perchlorates, where our DFT code's match a calculation with all the electrons."}, "notes": ["Sites are numbered by element in the order of the structure's list, and are given only where an element's atoms differ by 0.05 e or more.", "A Bader charge is not an oxidation state: in a salt it's usually smaller, and in an alloy it also counts how the atoms share the space.", "Our own script averages the atoms' charges, and gives any maximum of the density on a bond between two like atoms of a non-metal or metalloid to those atoms.", "The values leave out spin–orbit coupling.", "The remaining notes are on the crystal's structure and ground state.", "The ground state's two gaps alone don't show whether spin–orbit coupling has inverted the bands.", "Without spin–orbit coupling, the gap in r²SCAN+rVV10 of a compound of Pb, Bi or Po can be far wider than the real one, as it is in PbTe and Bi₂Te₃.", "With spin–orbit coupling a gap in r²SCAN+rVV10 is usually too narrow, unless the bands are inverted, so it needn't be nearer the real one than the gap without."], "caution": "The crystal's structure or ground state is in some doubt; see the notes after the results.", "structure": {"cell": {"a": 9.006, "b": 3.847, "c": 9.229, "beta": 102.73}, "sites": [["Tl", "2e", 0.1807, 0.25, 0.1624], ["Bi", "2e", 0.1739, 0.25, 0.629], ["Ge", "2e", 0.5297, 0.25, 0.1186], ["S", "2e", 0.4947, 0.25, 0.7163], ["S", "2e", 0.7974, 0.25, 0.1448], ["S", "2e", 0.8618, 0.25, 0.5971]], "relaxed_in": "r²SCAN+rVV10", "starting_structure": "a calculated one from the Alexandria database"}, "values": {"mean_charges_e": {"Tl": 0.63, "Bi": 1.37, "Ge": 0.74, "S": -0.91}, "charges_of_unlike_sites_e": {"S1": -0.86, "S2": -0.94, "S3": -0.95}, "mean_basin_volumes_Å3": {"Tl": 30.2, "Bi": 21.3, "Ge": 17.4, "S": 29.0}}, "ground_state": {"method": "r²SCAN+rVV10", "program": "our DFT code", "energy_above_hull_meV_per_atom": 75, "magnetic_order": "none"}, "notes_on_the_results": {"notes": ["The remaining notes are on the crystal's structure and ground state.", "The crystal's relaxation moved far from the starting structure.", "The crystal's strongest bonds, judged by their lengths, formed layers before its relaxation, and now form a three-dimensional network."]}, "run_times": {"this_property": ["Our DFT code, r²SCAN+rVV10 single point with Bader charges (12 atoms, 120 k-points): 15 s on 16 vCPUs (Intel Xeon)."]}}